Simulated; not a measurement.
{"material": "TaRh₃ on In₂AsP(001)", "family": "metallic compounds on III–V and II–VI semiconductors", "design": {"semiconductor": "In2AsP", "face": "(001)", "contact": "TaRh3"}, "name": "TaRh₃ on In₂AsP(001)", "semiconductor": "In2AsP", "semiconductor_face": "(001)", "contact": "TaRh3", "contact_structure": "relaxed from COD 1537859", "contact_space_group": "Pm-3m", "spin": "none, so any magnetic order is left out", "terminating_element": null, "segregated_element": null, "method": "Periodic cells of alternating semiconductor and contact, each with two interfaces and its own orientation of the contact, which takes the strain. The learned potential PET-MAD chose each cell's endings and arrangement. Our DFT code then relaxed all but the semiconductor's middle in r²SCAN (with that build's own PAW datasets, at 480 eV). That build's own runs of the bulk crystals set its energies and levels against tables of the crystals' lattices, energies of formation and HSE06 band edges. Those tables and the comparison with measurements were made beforehand, with older builds of our DFT code. A barrier joins r²SCAN's Fermi level to the bulk's HSE06 band edges through the electrostatic potential in that middle, with spin–orbit coupling in the valence edge. It and the interface energy are means of the cell's two interfaces. The interface energy is against the bulk semiconductor and the strained contact, whose strain energy is the learned potential's, at the chemical potentials given, which are in the middle of any range that is left free, and against the pure element for any added atoms. That with no reservoir has each cell at the potentials that favour it least, of those that the two crystals allow with the difference between the two mixed elements held as given. A relaxation has settled once its forces are under 0.12 eV/Å and the next step promises under 0.03 eV, or once they are under 0.35 eV/Å and two steps have gained under 0.03 eV.", "check_against_measurements": {"summary": "This method failed its comparison with measurements on such contacts. Against 47 published barriers of cleanly laid contacts on III–V crystals, nearly all pure metals and two on an antimony-covered face, it was 0.30 eV off (root mean square), and 0.19 eV too low on average. The difference between two contacts on one crystal was 0.22 eV off, which is worse than the 0.17 eV of predicting none, though the difference between two semiconductors under one metal did beat that. These compounds, the ordered alloys and interface energies are unchecked. So these values are this method's, and aren't known to be a real contact's.", "properties": {}}, "notes": ["with one cell, the barrier is that of the arrangement found, and another search could give a different one", "arsenic's chemical potential is against its layers as r²SCAN relaxed them, which lie much further apart than in grey arsenic", "every interface is clean and at 0 K; the search lets the outer 3 to 4 Å of each crystal mix, which for a reactive metal can take up most or all of the contact, as that may be only 11 Å thick", "the search is short and can miss the lowest arrangement, and the barriers have no image lowering or band bending", "the k-mesh is shifted to leave out the zone's centre, so states at a band's very edge aren't sampled; a negative barrier means that the Fermi level lies in the band, and its size is rough", "VASP supplied the band edges' small steps from the k-mesh to the true extrema, and the spin–orbit shift", "the two mixed elements' chemical potentials differ as the energies of formation of InAs and InP do, or as nearly as the contact allows", "In₂AsP is an ordered crystal, which stands for the alloy with equal parts"], "caution": "Some of these results are doubtful; see the notes after them.", "electron_barrier_eV": 0.17, "hole_barrier_eV": 0.58, "hse06_band_gap_eV": 0.75, "interface_energy_J_per_m2": null, "interface_energy_with_no_reservoir_J_per_m2": null, "values_are": "means over the cells", "cells_without_a_result": 0, "barrier_standard_error_eV": 0.14, "barrier_standard_error_is": "from the 0.14 eV by which such a contact's cells usually scatter", "chemical_potentials_against_the_elements_eV": {"In": -0.37, "As": -0.39, "P": -0.37, "Ta": -1.3, "Rh": -0.43}, "cells": [{"contact_face": "(100)", "contact_strains_percent": [-1.7, -1.7], "area_angstrom2": 72.2, "formula": "As20In36P20Rh50Ta15", "electron_barrier_eV": 0.17, "hole_barrier_eV": 0.58, "interface_energy_J_per_m2": null, "k_mesh": [4, 4, 1], "largest_force_eV_per_angstrom": 0.084, "relaxation_settled": true, "thickest_mixed_layer_angstrom": 0.4, "contact_atoms": 65, "contact_atoms_over_3.6_angstrom_from_the_semiconductors": 30, "structure_from_the_learned_potential": {"lattice_angstrom": [[8.495, -0.0, 0.0], [-0.0, 8.496, 0.0], [-3.595, -1.541, 40.756]], "species": ["Ta", "Ta", "Ta", "Ta", "Rh", "Rh", "Rh", "Rh", "Ta", "Rh", "P", "P", "Rh", "Rh", "Rh", "Rh", "Rh", "Rh", "Rh", "Rh", "P", "P", "In", "In", "In", "In", "As", "As", "As", "As", "In", "In", "In", "In", "P", "P", "P", "P", "In", "In", "In", "In", "As", "As", "As", "As", "In", "In", "In", "In", "P", "P", "P", "P", "In", "In", "In", "In", "As", "As", "As", "As", "In", "In", "In", "In", "P", "P", "P", "P", "In", "In", "In", "In", "As", "As", "As", "As", "In", "In", "In", "In", "P", "P", "P", "P", "In", "In", "In", "In", "As", "Rh", "Rh", "As", "As", "As", "Rh", "Rh", "Rh", "Rh", "Rh", "Rh", "Rh", "Ta", "Ta", "Ta", "Rh", "Rh", "Ta", "Ta", "Rh", "Rh", "Rh", "Rh", "Rh", "Rh", "Rh", "Rh", "Rh", "Rh", "Rh", "Rh", "Rh", "Rh", "Rh", "Rh", "Ta", "Ta", "Ta", "Ta", "Ta", "Rh", "Rh", "Rh", "Rh", "Rh", "Rh", "Rh", "Rh", "Rh", "Rh"], "cartesian_positions_angstrom": [[2.827, 4.165, -16.621], [7.95, 2.654, -16.588], [4.341, 0.776, -16.563], [0.946, 7.763, -16.534], [6.936, 0.063, -16.513], [3.528, 6.743, -16.515], [0.267, 5.194, -16.507], [5.339, 3.295, -16.472], [6.155, 5.952, -16.419], [1.928, 1.715, -16.407], [1.975, 5.95, -14.731], [6.185, 1.707, -14.713], [1.357, 3.655, -14.507], [4.159, 5.024, -14.498], [8.451, 1.132, -14.489], [7.059, 3.967, -14.463], [2.427, 8.26, -14.462], [5.248, 7.996, -14.457], [8.247, 6.75, -14.278], [3.888, 2.2, -14.275], [6.115, 5.999, -13.756], [1.825, 1.759, -13.306], [0.045, 4.537, -12.198], [4.169, 0.176, -12.107], [4.283, 3.894, -12.083], [8.469, 8.22, -12.055], [6.429, 4.226, -10.549], [2.139, 4.282, -10.54], [6.331, 0.046, -10.518], [2.102, 8.459, -10.46], [6.351, 6.374, -8.989], [6.389, 2.142, -8.94], [2.14, 6.346, -8.92], [2.101, 2.144, -8.973], [8.495, 6.372, -7.501], [8.495, 2.124, -7.501], [4.247, 6.372, -7.501], [4.247, 2.124, -7.501], [0.0, 0.0, -6.048], [8.495, 4.248, -6.048], [4.247, -0.0, -6.048], [4.247, 4.248, -6.048], [6.371, 8.496, -4.501], [6.371, 4.248, -4.501], [2.124, 8.496, -4.501], [2.124, 4.248, -4.501], [6.371, 6.372, -2.952], [6.371, 2.124, -2.952], [2.124, 6.372, -2.952], [2.124, 2.124, -2.952], [8.495, 6.372, -1.5], [8.495, 2.124, -1.5], [4.247, 6.372, -1.5], [4.247, 2.124, -1.5], [0.0, 0.0, -0.047], [8.495, 4.248, -0.047], [4.247, -0.0, -0.047], [4.247, 4.248, -0.047], [6.371, 8.496, 1.5], [6.371, 4.248, 1.5], [2.124, 8.496, 1.5], [2.124, 4.248, 1.5], [6.371, 6.372, 3.048], [6.371, 2.124, 3.048], [2.124, 6.372, 3.048], [2.124, 2.124, 3.048], [8.495, 6.372, 4.501], [8.495, 2.124, 4.501], [4.247, 6.372, 4.501], [4.247, 2.124, 4.501], [0.0, 0.0, 5.954], [8.495, 4.248, 5.954], [4.247, -0.0, 5.954], [4.247, 4.248, 5.954], [6.371, 8.496, 7.501], [6.371, 4.248, 7.501], [2.124, 8.496, 7.501], [2.124, 4.248, 7.501], [6.357, 6.378, 9.058], [6.265, 2.118, 8.986], [2.173, 6.358, 9.059], [2.155, 2.142, 9.083], [8.393, 2.229, 10.351], [0.024, 6.377, 10.519], [4.272, 6.23, 10.572], [4.29, 2.055, 10.6], [-0.112, 8.58, 11.802], [8.166, 4.25, 12.005], [4.148, 8.341, 12.057], [4.771, 4.121, 12.162], [1.783, 1.884, 12.959], [2.47, 0.003, 14.337], [6.774, 4.403, 14.302], [1.895, 6.06, 14.315], [7.404, 6.995, 14.347], [6.007, 1.917, 14.382], [8.382, 0.936, 14.361], [0.958, 3.66, 14.38], [3.561, 2.597, 14.444], [5.103, 7.898, 14.514], [4.188, 5.253, 14.527], [8.516, 5.41, 16.275], [1.68, 1.833, 16.314], [7.751, 2.805, 16.343], [0.819, 7.872, 16.386], [5.882, 6.074, 16.404], [3.346, 6.927, 16.424], [5.197, 3.502, 16.4], [2.618, 4.31, 16.385], [4.176, 0.949, 16.402], [6.772, 0.222, 16.444], [1.692, 6.106, 18.344], [6.826, 4.425, 18.334], [3.402, 2.704, 18.345], [8.505, 1.027, 18.338], [5.085, 7.804, 18.366], [2.534, 0.162, 18.343], [7.639, 6.974, 18.345], [4.26, 5.245, 18.351], [0.853, 3.571, 18.317], [5.96, 1.87, 18.373], [3.392, 6.958, 20.316], [8.5, 5.259, 20.312], [5.099, 3.565, 20.317], [1.708, 1.869, 20.313], [6.802, 0.165, 20.315], [0.85, 7.797, 20.301], [5.941, 6.111, 20.303], [2.552, 4.417, 20.311], [7.66, 2.729, 20.306], [4.25, 1.022, 20.312], [1.692, 6.094, 22.3], [6.8, 4.416, 22.26], [3.407, 2.74, 22.302], [8.51, 0.998, 22.263], [5.097, 7.827, 22.274], [2.55, 0.164, 22.265], [7.628, 6.957, 22.279], [4.226, 5.275, 22.288], [0.89, 3.562, 22.298], [5.964, 1.87, 22.266]]}, "structure_relaxed_in_r2scan": {"lattice_angstrom": [[8.495, 0.0, 0.0], [0.0, 8.496, 0.0], [-3.592, -1.584, 40.814]], "species": ["Ta", "Ta", "Ta", "Ta", "Rh", "Rh", "Rh", "Rh", "Ta", "Rh", "P", "P", "Rh", "Rh", "Rh", "Rh", "Rh", "Rh", "Rh", "Rh", "P", "P", "In", "In", "In", "In", "As", "As", "As", "As", "In", "In", "In", "In", "P", "P", "P", "P", "In", "In", "In", "In", "As", "As", "As", "As", "In", "In", "In", "In", "P", "P", "P", "P", "In", "In", "In", "In", "As", "As", "As", "As", "In", "In", "In", "In", "P", "P", "P", "P", "In", "In", "In", "In", "As", "As", "As", "As", "In", "In", "In", "In", "P", "P", "P", "P", "In", "In", "In", "In", "As", "Rh", "Rh", "As", "As", "As", "Rh", "Rh", "Rh", "Rh", "Rh", "Rh", "Rh", "Ta", "Ta", "Ta", "Rh", "Rh", "Ta", "Ta", "Rh", "Rh", "Rh", "Rh", "Rh", "Rh", "Rh", "Rh", "Rh", "Rh", "Rh", "Rh", "Rh", "Rh", "Rh", "Rh", "Ta", "Ta", "Ta", "Ta", "Ta", "Rh", "Rh", "Rh", "Rh", "Rh", "Rh", "Rh", "Rh", "Rh", "Rh"], "cartesian_positions_angstrom": [[2.823, 4.219, -16.666], [7.947, 2.674, -16.656], [4.361, 0.823, -16.646], [0.967, 7.778, -16.623], [6.952, 0.096, -16.533], [3.55, 6.793, -16.535], [0.265, 5.212, -16.524], [5.336, 3.359, -16.492], [6.153, 5.993, -16.523], [1.933, 1.747, -16.481], [1.95, 5.977, -14.753], [6.182, 1.754, -14.756], [1.331, 3.646, -14.541], [4.203, 5.113, -14.495], [8.454, 1.159, -14.506], [7.042, 4.075, -14.501], [2.442, 8.305, -14.519], [5.272, 7.976, -14.487], [8.197, 6.82, -14.348], [3.882, 2.261, -14.342], [6.147, 6.04, -13.788], [1.844, 1.771, -13.343], [0.012, 4.277, -12.198], [4.151, 0.154, -12.158], [4.253, 3.905, -12.116], [8.487, 8.268, -12.094], [6.39, 4.205, -10.532], [2.115, 4.253, -10.541], [6.321, 0.04, -10.546], [2.104, 8.432, -10.469], [6.356, 6.379, -8.992], [6.383, 2.12, -8.936], [2.136, 6.33, -8.921], [2.108, 2.117, -8.966], [8.495, 6.372, -7.501], [8.495, 2.124, -7.501], [4.247, 6.372, -7.501], [4.247, 2.124, -7.501], [0.0, 0.0, -6.048], [8.495, 4.248, -6.048], [4.247, 0.0, -6.048], [4.247, 4.248, -6.048], [6.371, 8.496, -4.501], [6.371, 4.248, -4.501], [2.124, 8.496, -4.501], [2.124, 4.248, -4.501], [6.371, 6.372, -2.952], [6.371, 2.124, -2.952], [2.124, 6.372, -2.952], [2.124, 2.124, -2.952], [8.495, 6.372, -1.5], [8.495, 2.124, -1.5], [4.247, 6.372, -1.5], [4.247, 2.124, -1.5], [0.0, 0.0, -0.047], [8.495, 4.248, -0.047], [4.247, 0.0, -0.047], [4.247, 4.248, -0.047], [6.371, 8.496, 1.5], [6.371, 4.248, 1.5], [2.124, 8.496, 1.5], [2.124, 4.248, 1.5], [6.371, 6.372, 3.048], [6.371, 2.124, 3.048], [2.124, 6.372, 3.048], [2.124, 2.124, 3.048], [8.495, 6.372, 4.501], [8.495, 2.124, 4.501], [4.247, 6.372, 4.501], [4.247, 2.124, 4.501], [0.0, 0.0, 5.954], [8.495, 4.248, 5.954], [4.247, 0.0, 5.954], [4.247, 4.248, 5.954], [6.371, 8.496, 7.501], [6.371, 4.248, 7.501], [2.124, 8.496, 7.501], [2.124, 4.248, 7.501], [6.356, 6.379, 9.07], [6.26, 2.118, 8.991], [2.171, 6.359, 9.072], [2.151, 2.14, 9.076], [8.39, 2.24, 10.352], [0.019, 6.388, 10.545], [4.269, 6.22, 10.574], [4.274, 2.042, 10.597], [-0.111, 8.613, 11.819], [8.174, 4.255, 12.039], [4.131, 8.333, 12.074], [4.741, 4.097, 12.188], [1.836, 1.889, 12.94], [2.471, -0.004, 14.381], [6.776, 4.39, 14.317], [1.9, 6.043, 14.39], [7.384, 7.063, 14.385], [6.008, 1.929, 14.407], [8.432, 0.972, 14.387], [0.982, 3.633, 14.401], [3.562, 2.565, 14.463], [5.085, 7.867, 14.525], [4.181, 5.239, 14.529], [8.52, 5.386, 16.285], [1.7, 1.819, 16.344], [7.761, 2.799, 16.37], [0.833, 7.863, 16.435], [5.872, 6.054, 16.427], [3.358, 6.92, 16.433], [5.187, 3.514, 16.408], [2.633, 4.298, 16.43], [4.196, 0.937, 16.44], [6.782, 0.214, 16.421], [1.699, 6.108, 18.365], [6.84, 4.415, 18.35], [3.406, 2.682, 18.375], [8.503, 1.025, 18.344], [5.094, 7.796, 18.379], [2.531, 0.146, 18.364], [7.65, 6.968, 18.352], [4.268, 5.227, 18.365], [0.866, 3.575, 18.333], [5.961, 1.859, 18.378], [3.403, 6.955, 20.334], [8.51, 5.255, 20.33], [5.108, 3.566, 20.334], [1.713, 1.869, 20.331], [6.81, 0.165, 20.318], [0.859, 7.798, 20.316], [5.957, 6.101, 20.315], [2.558, 4.411, 20.316], [7.659, 2.718, 20.318], [4.257, 1.013, 20.324], [1.693, 6.088, 22.315], [6.806, 4.409, 22.296], [3.423, 2.73, 22.331], [8.516, 0.99, 22.286], [5.101, 7.828, 22.29], [2.556, 0.158, 22.3], [7.63, 6.952, 22.289], [4.237, 5.276, 22.309], [0.89, 3.545, 22.317], [5.98, 1.867, 22.286]]}}], "notes_on_the_results": {"why_null": "Values of interface_energy_J_per_m2 and interface_energy_with_no_reservoir_J_per_m2 that aren't known to be sound are left out.", "notes": ["in cell 1 the two interfaces together are rich in the semiconductor's anions, as the search could choose among a face's endings and add atoms; a real contact with fewer to draw on could have another barrier", "the search could add or remove atoms at the chemical potentials given, as if from a reservoir", "along (001) this ordered alloy is a stack of pure planes, and the search tried only three of each face's four endings, so which parent compound's layer meets the contact, and a surplus of up to a plane, may come from that limit or from only a slight preference"]}, "run_times": ["structure search with the learned potential PET-MAD (141 atoms): 1,206 s on 16 vCPUs (AMD EPYC).", "r²SCAN relaxation of a contact's cell in our DFT code (141 atoms): 411 s on 16 vCPUs (Intel Xeon).", "r²SCAN single point of a contact's cell in our DFT code (141 atoms): 153 s on 32 vCPUs (Intel Xeon).", "r²SCAN single point of the bulk semiconductor in our DFT code (4 atoms): 8 s on 16 vCPUs (Intel Xeon).", "r²SCAN single points of the bulk references in our DFT code, 6 runs (1 to 4 atoms): 4 to 11 s each on 8 vCPUs (AMD EPYC, Intel Xeon).", "r²SCAN single points of the bulk references in our DFT code (1 atoms): 3 s on 16 vCPUs (AMD EPYC)."]}